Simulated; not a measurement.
{"conductor": "Cu (fcc)", "boundary": "Σ7 (321)[-111] symmetric tilt boundary", "disorientation_deg": 38.2, "series": ["The resistance of grain boundaries in Cu (fcc): symmetric tilt about [-111]", "The resistance of grain boundaries in Cu (fcc): symmetric tilt about [11-2]", "The resistance of the Σ7 (321)[-111] symmetric tilt boundary in cubic conductors"], "method": "Landauer transmission at zero bias between two semi-infinite perfect crystals, from plane-wave PAW DFT in our DFT code, in r²SCAN, PBEsol and LAK (the meta-GGA of Lebeda, Aschebrock and Kümmel), all on one structure. The junction's potential comes from a slab of 99 atoms, with about 15 Å or more of each crystal, k-points that span 38 Å or more, a Gaussian smearing of 0.1 eV and no search for lower electronic states. The program then solved that slab again with Fermi–Dirac occupations at 300 K, on k-points that it chose for an error of 1% in the resistance (480 inequivalent ones in r²SCAN, where the table of runs counts the first run's). Each crystal's potential comes from a bulk run of its own. The plane waves fade out smoothly around 450 eV in r²SCAN, 360 eV in PBEsol and 570 eV in LAK. The conductance per area, G, is averaged over the electrons' energies at 300 K, with the atoms at rest, and is summed over 1,844 inequivalent k-points in r²SCAN, which the program refined. With G₁ and G₂ the perfect crystals' ballistic conductances, the specific resistance is 1/G − (1/G₁ + 1/G₂)/2, a formula that takes the arriving electrons' directions to be randomised. 1 fΩ m² is 10⁻¹⁵ Ω m².", "structure_found_by": "The clean boundary is flat, ordered and at 0 K. 1,609 trials on interatomic potentials, ranked by the learned potential PET-MAD, proposed its forms. r²SCAN relaxed the best in a periodic bicrystal, whose boundaries are about 12 Å apart, and this is the lowest that ended soundly, or the simplest that ties with it. It was then set between two perfect crystals at r²SCAN's lattice, which were held at the offset of that bicrystal's grains, and r²SCAN relaxed the 18 Å between them again, in a slab with about 7 Å or more of each.", "tests": "On 15 ordered grain boundaries in 11 conductors, 25 Å of each crystal in the slab changed the resistance by at most 0.5%. Relaxing a region about 10 Å thicker around each of those boundaries changed its resistance by at most 2%. As a second code, SIESTA with TBtrans repeated 200 of our smaller ordered boundaries in PBEsol, on the same structures and by the same formula. Of those, 95 had a guest, and 183 were drawn at random. It gave no result on 2 more. Our DFT code's whole resistance differed from SIESTA's by a median 1.3%, and by at most 20%.", "lab_check": "This method missed its lab check. As a share of what measured polycrystals show for each boundary crossed, which is itself uncertain by up to twofold, the median resistance of clean coincidence boundaries was about 90% in Al, 20% in Cu and 20% in Ni. Against less certain measurements it was about 50% in Au and 80% in Mo. Aluminium's coherent twin resisted 9 times as much as in its one measurement, in each of two programs. Earlier studies by this method missed too, as real boundaries in bulk metals resisted more than the calculated ones.", "results": {"r²SCAN": {"specific_resistance_fOhm_m2": 0.158, "conductance_per_fOhm_m2": 0.9693, "perfect_crystal's_ballistic_conductance_per_fOhm_m2": 1.14, "percent_of_channels_reflected": 15.3, "program's_estimate_of_the_k_sum's_error_in_the_conductance_percent": 0.4}, "PBEsol": {"specific_resistance_fOhm_m2": 0.157, "conductance_per_fOhm_m2": 0.9711, "perfect_crystal's_ballistic_conductance_per_fOhm_m2": 1.15, "percent_of_channels_reflected": 15.2, "program's_estimate_of_the_k_sum's_error_in_the_conductance_percent": 0.4}, "LAK": {"specific_resistance_fOhm_m2": 0.163, "conductance_per_fOhm_m2": 0.9625, "perfect_crystal's_ballistic_conductance_per_fOhm_m2": 1.14, "percent_of_channels_reflected": 15.7, "program's_estimate_of_the_k_sum's_error_in_the_conductance_percent": 0.3}}, "range_across_methods_as_percent_of_their_mean": 4.0, "resistivity_that_one_such_boundary_across_a_line_every_10_nm_would_add_uOhm_cm": {"r²SCAN": 1.58, "PBEsol": 1.57, "LAK": 1.63}, "the_boundary": {"about": "In r²SCAN, for the clean boundary in the periodic bicrystal. A bond joins atoms within 3.05 Å. An atom is disturbed if its neighbours lie, as a root mean square, over a tenth of the shortest bond from their places in either grain.", "lattice_constants_A": [3.576, 3.576, 3.576], "energy_J_m2": 0.951, "excess_volume_A3_per_A2": 0.25, "repeat's_area_A2": 23.9, "the_boundary's_plane_is": "no mirror or glide plane", "disturbed_atoms_per_nm2": 41.8, "net_bonds_missing_per_nm2": 16.7, "shortest_distances_A": {"bicrystal": {"Cu–Cu": 2.31}, "bulk": {"Cu–Cu": 2.53}}}, "its_electrons": {"method": "r²SCAN", "percent_reflected_at_0.15_eV_below_the_Fermi_level_at_it_and_0.15_eV_above": [14, 15, 17], "least_and_most_Bader_charge_e": {"between_the_crystals": {"Cu": [-0.08, 0.07]}, "in_the_lower_crystal": {"Cu": 0.0}}}, "structure": {"repeat_in_the_plane_A": [[4.1288, 3.8621, 0.0], [-2.0644, 3.8621, 0.0]], "lower_crystal": {"fills_the_heights_below_A": 3.207, "vectors_A": [[-2.0644, 3.8621, 0.0], [-4.1288, -3.8621, 0.0], [0.0, -2.4828, 0.4778]], "atoms_A": [["Cu", -0.829, 3.983, 6.313]]}, "atoms_between_A": [["Cu", 1.234, 3.433, 3.441], ["Cu", -0.831, 4.809, 3.924], ["Cu", -0.834, 2.328, 4.401], ["Cu", 3.296, 3.713, 4.876], ["Cu", 1.23, 5.091, 5.361], ["Cu", 1.229, 2.608, 5.821], ["Cu", -0.834, 3.98, 6.309], ["Cu", 3.287, 5.365, 6.801], ["Cu", 1.229, 6.763, 7.26], ["Cu", 1.229, 4.258, 7.753], ["Cu", 1.221, 1.769, 8.188], ["Cu", -0.835, 3.142, 8.71], ["Cu", 3.266, 4.57, 9.249], ["Cu", 1.238, 5.964, 9.598], ["Cu", 1.219, 3.368, 10.132], ["Cu", -0.851, 4.786, 10.516], ["Cu", -0.736, 2.392, 11.399], ["Cu", 3.238, 3.681, 11.672], ["Cu", 1.248, 5.103, 11.788], ["Cu", 0.966, 0.899, 12.858], ["Cu", 0.84, 3.305, 13.241], ["Cu", 0.837, 6.023, 13.865], ["Cu", 2.897, 4.637, 14.037], ["Cu", -1.232, 3.182, 14.701], ["Cu", 0.812, 1.784, 15.202], ["Cu", 0.845, 4.28, 15.613], ["Cu", 2.896, 2.944, 16.148], ["Cu", 2.885, 5.395, 16.577], ["Cu", -1.227, 4.012, 17.091], ["Cu", 0.829, 2.639, 17.56], ["Cu", 0.833, 5.122, 18.02], ["Cu", 2.894, 3.749, 18.52], ["Cu", -1.235, 2.359, 18.99], ["Cu", 0.831, 0.984, 19.467], ["Cu", 0.829, 3.469, 19.944], ["Cu", 0.829, 5.947, 20.416], ["Cu", 2.894, 4.57, 20.904]], "upper_crystal": {"fills_the_heights_above_A": 21.137, "vectors_A": [[2.0644, -3.8621, 0.0], [4.1288, 3.8621, 0.0], [0.0, 2.4828, 0.4778]], "atoms_A": [["Cu", 2.894, 3.741, 18.509]]}}, "run_times": ["r²SCAN relaxation between two leads, in our DFT code (67 atoms): 10 s on one H200.", "r²SCAN transmission in our DFT code (99 atoms): 302 s on one H200.", "PBEsol transmission in our DFT code (99 atoms): 233 s on one H200.", "LAK transmission in our DFT code (99 atoms): 722 s on one H200."]}